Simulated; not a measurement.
{"formula": "PbUSn2S6", "space_group": "R3", "property": "band gap", "method": {"name": "HSE06, without phonons or spin–orbit coupling, but for the values that name the coupling", "program": "dft", "known_error": "In our three tests on gaps that end in an empty f level, HSE06 without spin–orbit coupling lay 0 to 1.1 eV above the measured optical gap."}, "notes": ["The change that spin–orbit coupling makes to the gap is from HSE06 made self-consistent with it.", "Coordinates of k are in the reciprocal axes of the conventional cell.", "The remaining notes are on the crystal's structure and ground state.", "The ground state's two gaps alone don't show whether spin–orbit coupling has inverted the bands."], "values": {"band_gap_eV": 1.27, "gap_type": "indirect", "valence_top_at": "zone-boundary point k = (0, 0, 1.5)", "conduction_bottom_at": "zone-boundary point k = (0, 0.5, 1)", "least_direct_gap_eV": 1.48, "least_direct_gap_at": "zone-boundary point k = (0, 0, 1.5)", "band_gap_with_spin_orbit_eV": 0.91, "least_direct_gap_with_spin_orbit_eV": 1.16}, "structure": {"cell": {"a": 7.084, "c": 18.195}, "sites": [["Pb", "3a", 0, 0, 0], ["U", "3a", 0, 0, 0.4869], ["Sn", "3a", 0, 0, 0.2854], ["Sn", "3a", 0, 0, 0.7961], ["S", "9b", 0.0033, 0.3793, 0.2241], ["S", "9b", 0.0155, 0.7244, 0.3958]], "relaxed_in": "r²SCAN+rVV10", "starting_structure": "a calculated one from the Alexandria database"}, "ground_state": {"method": "r²SCAN+rVV10", "program": "dft", "energy_above_hull_meV_per_atom": 153, "band_gap_eV": 0.55, "band_gap_with_spin_orbit_eV": 0.36, "magnetic_order": "none"}, "run_times": {"this_property": ["HSE06 single point with band energies, 2 runs (10 atoms): 1.8 min (50 k-points, bands at 3 k-points) and 2.6 min (4×4×4 k-mesh, bands at 1 k-point) on 16 vCPUs (Intel Xeon).", "HSE06+SOC single point with band energies (10 atoms, 50 k-points, bands at 3 k-points): 11 min on 16 vCPUs (Intel Xeon).", "Together these used 4.0 vCPU-hours."]}}